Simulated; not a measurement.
{"formula": "C8H16B2CaN4", "space_group": "Ccce", "property": "effective masses", "method": {"name": "r²SCAN+rVV10 without spin–orbit coupling or phonons, as the bare bands' conductivity masses, averaged over each edge's carriers at 300 K", "program": "The DFT code and BoltzTraP2 26.3.1"}, "notes": ["The layers lie in the bc plane.", "A carrier's mass is the harmonic mean over directions.", "The distance to the next band is the least at one k-point, among the states within 0.1 eV of the edge.", "A density-of-states mass gives the effective density of states at 300 K, and can lie under the conductivity mass where a band isn't parabolic.", "The remaining notes are on the crystal's structure and ground state.", "The gap in r²SCAN+rVV10 is typically 20 to 30% too narrow, by our tests."], "caution": "Some of these results are doubtful; see the notes after them.", "structure": {"origin_choice": 2, "cell": {"a": 10.288, "b": 10.919, "c": 11.073}, "sites": [["Ca", "4a", 0, 0.25, 0.25], ["B", "8e", 0.2699, 0.25, 0.25], ["C", "16i", 0.0783, 0.0973, 0.5085], ["C", "16i", 0.0673, 0.0135, 0.6021], ["N", "16i", 0.0108, 0.0839, 0.4063], ["H", "16i", 0.1222, 0.0261, 0.6847], ["H", "16i", 0.1417, 0.1761, 0.5169], ["H", "16i", 0.1641, 0.1807, 0.8107], ["H", "16i", 0.2012, 0.1896, 0.1812]], "relaxed_in": "r²SCAN+rVV10", "starting_structure": "a measured one from the Crystallography Open Database"}, "values": {"electron_mass_mₑ": 3.6, "electron_masses_by_direction_mₑ": {"along a": 1.7, "along b": 7.9, "along c": 8.1}, "electron_mass_within_layers_mₑ": 8.0, "electron_density_of_states_mass_mₑ": 4.3, "effective_density_of_conduction_states_at_300_K_per_cm3": 2.3e+20, "conduction_bottom_at": "Γ", "distance_to_the_next_conduction_band_eV": 0.0, "hole_mass_mₑ": 3.8, "hole_masses_by_direction_mₑ": {"along a": 3.6, "along c": 3.9, "along b": 3.9}, "hole_mass_within_layers_mₑ": 3.9, "hole_density_of_states_mass_mₑ": 3.0, "effective_density_of_valence_states_at_300_K_per_cm3": 1.3e+20, "valence_top_at": "Γ", "distance_to_the_next_valence_band_eV": 0.02}, "ground_state": {"method": "r²SCAN+rVV10", "program": "dft", "energy_above_hull_meV_per_atom": 366, "magnetic_order": "none"}, "notes_on_the_results": {"notes": ["The remaining notes are on the crystal's structure and ground state.", "Its volume ends 6% smaller than in the measured structure from which it began. The calculation leaves out thermal and zero-point expansion."], "on_the_method": {"known_error": "We have no test on bands as narrow as its electrons' and holes', whose masses depend strongly on the functional, and whose real carriers often hop as small polarons."}}, "run_times": {"this_property": ["r²SCAN+rVV10 single point with band energies, 5 runs (62 atoms, 16 k-points): from 18 s (bands at 26 k-points) to 73 s (bands at 320 k-points) on 16 vCPUs (AMD EPYC), summing to 3.5 min.", "BoltzTraP2, band interpolation and Boltzmann transport (62 atoms, 16 bands, 277 irreducible k-points): 4 s on 4 vCPUs (Intel Xeon).", "Together these used 56 vCPU-minutes."]}}